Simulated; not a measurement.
{"material": "amorphous Nb₀.₉Al₀.₁O₂.₄ on Ge", "family": "amorphous insulators on silicon, germanium and other cubic channels", "design": {"channel": "Ge", "host": "Nb", "guest": "Al", "share": 0.1, "nitrogen": 0}, "what": "one periodic stack of amorphous Nb₀.₉Al₀.₁O₂.₄ and Ge(001), with two interfaces", "formula": "Al4Nb34Ge88O107", "method": "A stack is periodic, with two abrupt interfaces on Ge(001), and has no native oxide, interlayer, hydrogen or fixed charge. The insulator has just enough extra anions to take the electrons of the faces' cut bonds. The insulator was melted and quenched between the faces by the learned potential PET-MAD, with every mass set to 25 u, under restraints that keep the channel whole, its back bonds free of anions, the anions apart and the film unpolarised. Then r²SCAN relaxed it for up to about eight steps at one k-point, with the channel's inner planes held, and lined up the two sides by the potentials at their atoms. The insulator's edges are medians over 6 cells of the glass alone, which PET-MAD quenched and r²SCAN relaxed. They are from PBE0 with 1/ε∞ of exact exchange, in one snapshot of PET-MAD's zero-point and 300 K vibrations. The channel's edges are HSE06's at r²SCAN's lattice, with the valence edge raised as spin–orbit coupling raises r²SCAN's. The code is our DFT code, but for the channel's lattice and spin–orbit shift and the glass's ε∞, which are VASP's.", "check_against_measurements": {"summary": "This method failed its check, against internal photoemission from one group on 12 channels and photoemission from seven groups on silicon. Between channels, a change in the insulator's conduction edge over the channel's valence edge was 0.68 eV off (root mean square), where 0.5 was allowed and predicting no change gives 0.70. A change of insulator was 0.69 eV off for electrons, against 0.64, and 0.87 for holes, against 0.92. Without silica, both were about twice as far off as predicting no change. Against internal photoemission, the conduction edges of insulators other than silica lay 0.5 eV too low on silicon, on average, and 0.5 eV too high on germanium. Barriers for holes were 0.7 eV too high on average, and Al₂O₃'s and HfO₂'s on silicon 0.9 to 2.3 eV too high. Nine of the alloy channels weren't compared, SiGe among them. The channel's gap, which the barrier for electrons subtracts, is unchecked, as are the density, the permittivity and the bonds.", "properties": {}}, "caveats": ["The potential feels no long-range field, and it sets where the ions near the interface end up, and so the interface's dipole. Melting eight pairs again in r²SCAN moved their mean barriers by up to 0.7 eV, and the standard errors leave that out.", "A stack has a gap if r²SCAN gives it over 0.3 eV at its one k-point. The others are averaged in, and the mean is unsound if they are the majority.", "By our own rule, a cell is partly crystallised if its cations' strongest Bragg peak is over half a perfect crystal's. Glassy ones have 0.15 to 0.4 of it, and some lie between.", "The hybrid's gaps of these glasses can miss those of real films by about 2 eV either way. Silica's is 9.9 eV against a measured 8.9 (Afanas'ev and Stesmans, 2000)."], "this_stack": {"electron_barrier_ev": 0.994, "hole_barrier_ev": 3.741, "r2scan_gap_at_one_k_point_ev": 0.833}, "mean_of_all_stacks": {"electron_barrier_ev": 1.015, "hole_barrier_ev": 3.721, "percent_with_a_gap": 70.0}, "partly_crystallised": false, "strongest_bragg_peak_of_the_cations": 0.207, "mean_atom_of_the_channel_faces": {"bonds_to_insulator_anions": 2.062, "bonds_to_insulator_cations": 0.0, "bonds_along_the_face": 0.0, "share_with_under_four_bonds": 0.0}, "largest_force_left_ev_angstrom": 0.321, "quench_ps": 13.8, "structure_from_learned_potential": {"lattice_angstrom": [[11.361, 0.0, 0.0], [0.0, 11.361, 0.0], [0.0, 0.0, 40.703]], "sites_fractional": [["Ge", 0.0302, 0.023, 0.3485], ["Ge", 0.2205, 0.2412, 0.3442], ["Ge", 0.9891, 0.474, 0.3442], ["Ge", 0.2749, 0.758, 0.3489], ["Ge", 0.468, 0.9772, 0.3462], ["Ge", 0.7711, 0.2824, 0.3484], ["Ge", 0.5112, 0.5319, 0.3508], ["Ge", 0.7296, 0.7328, 0.3539], ["Ge", 0.1171, 0.3699, 0.307], ["Ge", 0.3695, 0.1281, 0.3135], ["Ge", 0.1304, 0.8727, 0.3157], ["Ge", 0.3812, 0.6299, 0.3114], ["Ge", 0.6219, 0.3858, 0.3161], ["Ge", 0.8746, 0.1261, 0.3165], ["Ge", 0.6256, 0.8733, 0.3161], ["Ge", 0.8737, 0.629, 0.317], ["Ge", 0.9912, 0.2416, 0.277], ["Ge", 0.2491, 0.999, 0.2791], ["Ge", 0.9999, 0.7514, 0.2812], ["Ge", 0.2522, 0.5018, 0.2787], ["Ge", 0.5018, 0.2535, 0.2808], ["Ge", 0.7501, 0.0003, 0.2813], ["Ge", 0.505, 0.754, 0.2783], ["Ge", 0.7502, 0.5046, 0.2802], ["Ge", 0.125, 0.125, 0.2442], ["Ge", 0.375, 0.375, 0.2442], ["Ge", 0.125, 0.625, 0.2442], ["Ge", 0.375, 0.875, 0.2442], ["Ge", 0.625, 0.125, 0.2442], ["Ge", 0.875, 0.375, 0.2442], ["Ge", 0.625, 0.625, 0.2442], ["Ge", 0.875, 0.875, 0.2442], ["Ge", 0.0, 0.0, 0.2093], ["Ge", 0.25, 0.25, 0.2093], ["Ge", 0.0, 0.5, 0.2093], ["Ge", 0.25, 0.75, 0.2093], ["Ge", 0.5, 0.0, 0.2093], ["Ge", 0.75, 0.25, 0.2093], ["Ge", 0.5, 0.5, 0.2093], ["Ge", 0.75, 0.75, 0.2093], ["Ge", 0.125, 0.375, 0.1744], ["Ge", 0.375, 0.125, 0.1744], ["Ge", 0.125, 0.875, 0.1744], ["Ge", 0.375, 0.625, 0.1744], ["Ge", 0.625, 0.375, 0.1744], ["Ge", 0.875, 0.125, 0.1744], ["Ge", 0.625, 0.875, 0.1744], ["Ge", 0.875, 0.625, 0.1744], ["Ge", 0.0, 0.25, 0.1396], ["Ge", 0.25, 0.0, 0.1396], ["Ge", 0.0, 0.75, 0.1396], ["Ge", 0.25, 0.5, 0.1396], ["Ge", 0.5, 0.25, 0.1396], ["Ge", 0.75, 0.0, 0.1396], ["Ge", 0.5, 0.75, 0.1396], ["Ge", 0.75, 0.5, 0.1396], ["Ge", 0.125, 0.125, 0.1047], ["Ge", 0.375, 0.375, 0.1047], ["Ge", 0.125, 0.625, 0.1047], ["Ge", 0.375, 0.875, 0.1047], ["Ge", 0.625, 0.125, 0.1047], ["Ge", 0.875, 0.375, 0.1047], ["Ge", 0.625, 0.625, 0.1047], ["Ge", 0.875, 0.875, 0.1047], ["Ge", 0.0012, 0.0044, 0.0673], ["Ge", 0.2429, 0.2519, 0.0702], ["Ge", 0.0009, 0.4982, 0.0678], ["Ge", 0.2493, 0.7525, 0.0676], ["Ge", 0.4938, 0.0064, 0.0693], ["Ge", 0.7546, 0.2494, 0.0672], ["Ge", 0.4973, 0.5058, 0.0695], ["Ge", 0.7509, 0.7536, 0.0727], ["Ge", 0.1284, 0.3729, 0.0317], ["Ge", 0.351, 0.1186, 0.0347], ["Ge", 0.1376, 0.8875, 0.0313], ["Ge", 0.3808, 0.6347, 0.0324], ["Ge", 0.6246, 0.3845, 0.0351], ["Ge", 0.8922, 0.1391, 0.0293], ["Ge", 0.6376, 0.8873, 0.0397], ["Ge", 0.8762, 0.638, 0.0373], ["Ge", 0.0495, 0.2358, 0.9856], ["Ge", 0.2374, 0.0086, 0.983], ["Ge", 0.984, 0.7787, 0.0013], ["Ge", 0.2826, 0.4811, 0.9982], ["Ge", 0.4706, 0.2686, 0.0081], ["Ge", 0.7751, 0.9837, 0.0004], ["Ge", 0.5253, 0.7655, 0.0033], ["Ge", 0.7175, 0.5535, 0.0045], ["O", 0.5199, 0.0695, 0.7575], ["O", 0.621, 0.6555, 0.9848], ["O", 0.4823, 0.8814, 0.9774], ["Nb", 0.3248, 0.9466, 0.9107], ["Nb", 0.1318, 0.3594, 0.4698], ["O", 0.5165, 0.0506, 0.3824], ["O", 0.5866, 0.166, 0.6413], ["O", 0.2491, 0.6676, 0.3834], ["O", 0.2267, 0.2694, 0.843], ["Nb", 0.6334, 0.1181, 0.4079], ["O", 0.9851, 0.953, 0.3852], ["O", 0.8989, 0.084, 0.5219], ["O", 0.5729, 0.1127, 0.557], ["O", 0.1426, 0.0408, 0.8319], ["O", 0.4351, 0.2165, 0.8578], ["O", 0.5464, 0.031, 0.6936], ["O", 0.731, 0.1651, 0.7571], ["Nb", 0.0461, 0.0423, 0.8689], ["Nb", 0.5377, 0.0319, 0.9532], ["O", 0.2665, 0.7884, 0.8973], ["Nb", 0.8625, 0.8143, 0.8363], ["O", 0.4833, 0.3232, 0.594], ["O", 0.139, 0.0542, 0.4964], ["O", 0.9218, 0.274, 0.961], ["O", 0.0372, 0.8221, 0.7578], ["O", 0.9215, 0.1635, 0.6467], ["Nb", 0.7471, 0.1377, 0.5447], ["O", 0.8195, 0.7409, 0.7919], ["O", 0.3034, 0.1684, 0.5467], ["Nb", 0.3682, 0.3712, 0.8739], ["Nb", 0.8414, 0.402, 0.9416], ["Nb", 0.1703, 0.4337, 0.9263], ["O", 0.9309, 0.9861, 0.4505], ["O", 0.6918, 0.3397, 0.9438], ["O", 0.0915, 0.4476, 0.5015], ["O", 0.0036, 0.4704, 0.9264], ["O", 0.3957, 0.0946, 0.6087], ["O", 0.0402, 0.915, 0.9052], ["O", 0.8806, 0.6793, 0.8611], ["O", 0.7411, 0.9163, 0.7336], ["O", 0.3765, 0.9657, 0.8585], ["O", 0.2189, 0.0671, 0.8896], ["O", 0.0879, 0.5083, 0.3759], ["Nb", 0.1988, 0.3908, 0.7501], ["O", 0.3696, 0.1109, 0.8006], ["Nb", 0.2463, 0.4978, 0.3929], ["O", 0.0713, 0.6572, 0.8955], ["Nb", 0.7665, 0.1713, 0.6337], ["O", 0.8734, 0.8737, 0.9862], ["O", 0.1441, 0.3184, 0.9571], ["O", 0.2493, 0.2623, 0.4836], ["O", 0.1317, 0.717, 0.6948], ["Al", 0.6005, 0.286, 0.9136], ["O", 0.0342, 0.7312, 0.9616], ["O", 0.2723, 0.8881, 0.7882], ["Nb", 0.2514, 0.0922, 0.7011], ["Nb", 0.5338, 0.8799, 0.8427], ["O", 0.2568, 0.3391, 0.376], ["O", 0.7653, 0.285, 0.5432], ["O", 0.9527, 0.3119, 0.7015], ["Nb", 0.8397, 0.9413, 0.409], ["O", 0.0952, 0.082, 0.6893], ["O", 0.3186, 0.9965, 0.6694], ["O", 0.2705, 0.3141, 0.9067], ["O", 0.5333, 0.2881, 0.7308], ["O", 0.6916, 0.8279, 0.8418], ["O", 0.622, 0.629, 0.3669], ["O", 0.3471, 0.0539, 0.9507], ["O", 0.7734, 0.0407, 0.3787], ["Nb", 0.107, 0.7838, 0.923], ["Nb", 0.5343, 0.161, 0.488], ["O", 0.5566, 0.1998, 0.4413], ["O", 0.1293, 0.133, 0.363], ["O", 0.4949, 0.8927, 0.7998], ["O", 0.0908, 0.4932, 0.729], ["O", 0.1076, 0.0946, 0.9745], ["Nb", 0.9874, 0.0874, 0.4838], ["O", 0.3714, 0.8712, 0.3632], ["O", 0.3273, 0.4515, 0.7174], ["O", 0.9422, 0.4487, 0.8371], ["Nb", 0.1604, 0.7794, 0.796], ["O", 0.3002, 0.5334, 0.8993], ["O", 0.4003, 0.0658, 0.4902], ["O", 0.3758, 0.5016, 0.8424], ["O", 0.8204, 0.4691, 0.8971], ["O", 0.2054, 0.4638, 0.4358], ["O", 0.4982, 0.2815, 0.5123], ["O", 0.224, 0.6913, 0.8331], ["Nb", 0.8664, 0.8236, 0.7562], ["O", 0.7766, 0.1001, 0.5929], ["O", 0.0079, 0.1971, 0.8681], ["O", 0.7693, 0.1592, 0.8211], ["Nb", 0.4378, 0.1839, 0.5727], ["Nb", 0.0621, 0.3316, 0.8321], ["Al", 0.2725, 0.1309, 0.5061], ["Nb", 0.636, 0.1859, 0.8441], ["O", 0.5487, 0.1448, 0.92], ["O", 0.5369, 0.1534, 0.985], ["O", 0.7637, 0.1232, 0.689], ["O", 0.0058, 0.2384, 0.4649], ["O", 0.5026, 0.3903, 0.8975], ["O", 0.728, 0.3257, 0.6258], ["O", 0.9831, 0.2239, 0.8021], ["O", 0.1828, 0.6574, 0.7661], ["O", 0.026, 0.8096, 0.8224], ["Nb", 0.6627, 0.0574, 0.7244], ["O", 0.8936, 0.7012, 0.7259], ["O", 0.5961, 0.0326, 0.8538], ["O", 0.7864, 0.7938, 0.3919], ["O", 0.2269, 0.5383, 0.9603], ["O", 0.8827, 0.3797, 0.3625], ["O", 0.182, 0.2502, 0.7316], ["Nb", 0.9436, 0.1642, 0.6957], ["O", 0.9411, 0.0973, 0.7402], ["O", 0.5368, 0.9047, 0.6328], ["O", 0.6798, 0.0981, 0.5013], ["O", 0.1047, 0.4326, 0.8743], ["O", 0.5708, 0.282, 0.8073], ["Nb", 0.4728, 0.0279, 0.6484], ["Al", 0.5712, 0.3208, 0.629], ["Nb", 0.3002, 0.1136, 0.8449], ["O", 0.3894, 0.374, 0.984], ["O", 0.9032, 0.9637, 0.8569], ["Nb", 0.4329, 0.3516, 0.6983], ["O", 0.3041, 0.0231, 0.7385], ["O", 0.3541, 0.3343, 0.7729], ["O", 0.6925, 0.266, 0.8788], ["O", 0.3491, 0.2231, 0.6835], ["Nb", 0.0657, 0.663, 0.729], ["O", 0.1337, 0.3979, 0.794], ["Nb", 0.958, 0.532, 0.8786], ["Nb", 0.3293, 0.6429, 0.8648], ["O", 0.6971, 0.9993, 0.9625], ["O", 0.5139, 0.4035, 0.6617], ["Nb", 0.87, 0.1229, 0.7818], ["O", 0.7029, 0.0008, 0.4345], ["Al", 0.3911, 0.9814, 0.7745], ["O", 0.4169, 0.5011, 0.3841], ["O", 0.8182, 0.5202, 0.9715], ["O", 0.4664, 0.7329, 0.8599], ["Nb", 0.4766, 0.2318, 0.774], ["O", 0.483, 0.9242, 0.9137], ["O", 0.2211, 0.8872, 0.9493], ["O", 0.8695, 0.9621, 0.7912], ["O", 0.6948, 0.2514, 0.3854]]}, "structure_after_r2scan": {"lattice_angstrom": [[11.361, 0.0, 0.0], [0.0, 11.361, 0.0], [0.0, 0.0, 40.703]], "sites_fractional": [["Ge", 0.0303, 0.0228, 0.3476], ["Ge", 0.2203, 0.2381, 0.3439], ["Ge", 0.9901, 0.4715, 0.3446], ["Ge", 0.2756, 0.7557, 0.3491], ["Ge", 0.4666, 0.9738, 0.3467], ["Ge", 0.7732, 0.2827, 0.348], ["Ge", 0.5114, 0.5296, 0.3499], ["Ge", 0.7279, 0.7278, 0.3527], ["Ge", 0.1173, 0.3685, 0.3072], ["Ge", 0.3705, 0.1259, 0.3141], ["Ge", 0.1307, 0.871, 0.3159], ["Ge", 0.3808, 0.6288, 0.3114], ["Ge", 0.6224, 0.3832, 0.3162], ["Ge", 0.8735, 0.1254, 0.3168], ["Ge", 0.6251, 0.8727, 0.3167], ["Ge", 0.8755, 0.6268, 0.3173], ["Ge", 0.9905, 0.2407, 0.2768], ["Ge", 0.2492, 0.9981, 0.279], ["Ge", 0.9997, 0.7507, 0.2807], ["Ge", 0.2515, 0.5008, 0.2783], ["Ge", 0.5015, 0.2517, 0.2804], ["Ge", 0.7494, 0.9997, 0.2809], ["Ge", 0.505, 0.754, 0.2781], ["Ge", 0.7503, 0.5035, 0.2801], ["Ge", 0.125, 0.125, 0.2442], ["Ge", 0.375, 0.375, 0.2442], ["Ge", 0.125, 0.625, 0.2442], ["Ge", 0.375, 0.875, 0.2442], ["Ge", 0.625, 0.125, 0.2442], ["Ge", 0.875, 0.375, 0.2442], ["Ge", 0.625, 0.625, 0.2442], ["Ge", 0.875, 0.875, 0.2442], ["Ge", 0.0, 0.0, 0.2093], ["Ge", 0.25, 0.25, 0.2093], ["Ge", 0.0, 0.5, 0.2093], ["Ge", 0.25, 0.75, 0.2093], ["Ge", 0.5, 0.0, 0.2093], ["Ge", 0.75, 0.25, 0.2093], ["Ge", 0.5, 0.5, 0.2093], ["Ge", 0.75, 0.75, 0.2093], ["Ge", 0.125, 0.375, 0.1744], ["Ge", 0.375, 0.125, 0.1744], ["Ge", 0.125, 0.875, 0.1744], ["Ge", 0.375, 0.625, 0.1744], ["Ge", 0.625, 0.375, 0.1744], ["Ge", 0.875, 0.125, 0.1744], ["Ge", 0.625, 0.875, 0.1744], ["Ge", 0.875, 0.625, 0.1744], ["Ge", 0.0, 0.25, 0.1396], ["Ge", 0.25, 0.0, 0.1396], ["Ge", 0.0, 0.75, 0.1396], ["Ge", 0.25, 0.5, 0.1396], ["Ge", 0.5, 0.25, 0.1396], ["Ge", 0.75, 0.0, 0.1396], ["Ge", 0.5, 0.75, 0.1396], ["Ge", 0.75, 0.5, 0.1396], ["Ge", 0.125, 0.125, 0.1047], ["Ge", 0.375, 0.375, 0.1047], ["Ge", 0.125, 0.625, 0.1047], ["Ge", 0.375, 0.875, 0.1047], ["Ge", 0.625, 0.125, 0.1047], ["Ge", 0.875, 0.375, 0.1047], ["Ge", 0.625, 0.625, 0.1047], ["Ge", 0.875, 0.875, 0.1047], ["Ge", 0.0002, 0.003, 0.0675], ["Ge", 0.2393, 0.2579, 0.0709], ["Ge", 0.9993, 0.5006, 0.0688], ["Ge", 0.249, 0.7514, 0.0677], ["Ge", 0.4951, 0.0057, 0.0702], ["Ge", 0.7529, 0.2496, 0.0676], ["Ge", 0.4963, 0.5045, 0.0687], ["Ge", 0.7519, 0.7516, 0.073], ["Ge", 0.1264, 0.3824, 0.032], ["Ge", 0.3603, 0.1319, 0.0374], ["Ge", 0.1327, 0.8813, 0.0307], ["Ge", 0.3766, 0.6334, 0.0314], ["Ge", 0.6243, 0.3813, 0.0335], ["Ge", 0.8894, 0.1394, 0.0305], ["Ge", 0.6351, 0.8833, 0.0407], ["Ge", 0.8739, 0.6342, 0.0366], ["Ge", 0.0429, 0.2457, 0.9904], ["Ge", 0.2391, 0.03, 0.9948], ["Ge", 0.9746, 0.7764, 0.001], ["Ge", 0.2702, 0.4902, 0.9956], ["Ge", 0.4656, 0.2758, 0.0055], ["Ge", 0.7706, 0.9841, 0.0034], ["Ge", 0.5276, 0.7573, 0.0052], ["Ge", 0.7206, 0.5459, 0.0032], ["O", 0.5313, 0.0407, 0.7545], ["O", 0.623, 0.6505, 0.9859], ["O", 0.4871, 0.871, 0.9782], ["Nb", 0.3058, 0.901, 0.9178], ["Nb", 0.151, 0.3387, 0.4687], ["O", 0.5162, 0.0469, 0.3833], ["O", 0.5963, 0.1414, 0.6395], ["O", 0.2482, 0.6633, 0.3831], ["O", 0.2377, 0.2319, 0.8417], ["Nb", 0.6389, 0.1131, 0.4066], ["O", 0.984, 0.9518, 0.384], ["O", 0.9077, 0.0639, 0.5206], ["O", 0.5909, 0.0737, 0.5601], ["O", 0.1573, 0.995, 0.8293], ["O", 0.443, 0.1695, 0.8542], ["O", 0.5456, 0.0022, 0.6899], ["O", 0.7496, 0.1295, 0.7492], ["Nb", 0.0621, 0.9931, 0.8657], ["Nb", 0.5261, 0.0208, 0.9542], ["O", 0.2765, 0.7456, 0.895], ["Nb", 0.8829, 0.7762, 0.8274], ["O", 0.4956, 0.2961, 0.5906], ["O", 0.1479, 0.0276, 0.4945], ["O", 0.9129, 0.2744, 0.9659], ["O", 0.0627, 0.7867, 0.7523], ["O", 0.9321, 0.16, 0.6506], ["Nb", 0.7591, 0.1047, 0.5456], ["O", 0.8523, 0.7158, 0.7819], ["O", 0.3133, 0.1323, 0.5443], ["Nb", 0.3547, 0.3392, 0.871], ["Nb", 0.8343, 0.3842, 0.9389], ["Nb", 0.1643, 0.4189, 0.9233], ["O", 0.9354, 0.9718, 0.4492], ["O", 0.694, 0.3058, 0.9368], ["O", 0.1184, 0.4187, 0.5027], ["O", 0.9943, 0.3987, 0.9162], ["O", 0.4064, 0.0723, 0.6046], ["O", 0.0687, 0.8637, 0.9032], ["O", 0.9097, 0.6376, 0.8528], ["O", 0.7295, 0.8738, 0.7305], ["O", 0.3972, 0.9231, 0.8457], ["O", 0.2376, 0.0176, 0.8869], ["O", 0.0892, 0.5009, 0.3769], ["Nb", 0.201, 0.365, 0.7461], ["O", 0.37, 0.077, 0.7947], ["Nb", 0.2486, 0.4925, 0.3928], ["O", 0.0802, 0.5891, 0.901], ["Nb", 0.7781, 0.1474, 0.6343], ["O", 0.8688, 0.8777, 0.9869], ["O", 0.1386, 0.326, 0.9597], ["O", 0.2663, 0.2343, 0.4806], ["O", 0.1585, 0.6756, 0.691], ["Al", 0.6012, 0.2468, 0.9075], ["O", 0.0089, 0.712, 0.9617], ["O", 0.2936, 0.8437, 0.7798], ["Nb", 0.262, 0.0563, 0.6954], ["Nb", 0.5533, 0.8343, 0.8344], ["O", 0.2601, 0.3341, 0.376], ["O", 0.7647, 0.2532, 0.5449], ["O", 0.9512, 0.2397, 0.7184], ["Nb", 0.8402, 0.9335, 0.4075], ["O", 0.101, 0.0437, 0.6898], ["O", 0.3261, 0.9607, 0.664], ["O", 0.2584, 0.2917, 0.9068], ["O", 0.5195, 0.2556, 0.7269], ["O", 0.7111, 0.7812, 0.8337], ["O", 0.6217, 0.6251, 0.3667], ["O", 0.3216, 0.017, 0.9561], ["O", 0.7702, 0.0336, 0.3774], ["Nb", 0.1114, 0.7291, 0.9262], ["Nb", 0.5449, 0.1335, 0.4871], ["O", 0.5696, 0.1918, 0.443], ["O", 0.1269, 0.1328, 0.3632], ["O", 0.5147, 0.8538, 0.7918], ["O", 0.0869, 0.4588, 0.7242], ["O", 0.1104, 0.1063, 0.9821], ["Nb", 0.9975, 0.0671, 0.4823], ["O", 0.3711, 0.8683, 0.3643], ["O", 0.328, 0.4247, 0.7138], ["O", 0.9328, 0.3813, 0.8364], ["Nb", 0.1796, 0.7383, 0.7894], ["O", 0.3069, 0.4997, 0.8968], ["O", 0.4133, 0.0373, 0.4872], ["O", 0.3775, 0.4677, 0.8411], ["O", 0.813, 0.4606, 0.8941], ["O", 0.2159, 0.453, 0.4363], ["O", 0.5053, 0.237, 0.5183], ["O", 0.2418, 0.6615, 0.8291], ["Nb", 0.8889, 0.8156, 0.7468], ["O", 0.7984, 0.0747, 0.5942], ["O", 0.0243, 0.1481, 0.865], ["O", 0.769, 0.1163, 0.8144], ["Nb", 0.454, 0.16, 0.567], ["Nb", 0.0743, 0.2871, 0.8294], ["Al", 0.2829, 0.1016, 0.5031], ["Nb", 0.6345, 0.1425, 0.8386], ["O", 0.5509, 0.1066, 0.9158], ["O", 0.5062, 0.1614, 0.9778], ["O", 0.7704, 0.0739, 0.6843], ["O", 0.0211, 0.2196, 0.4657], ["O", 0.494, 0.3437, 0.8933], ["O", 0.7367, 0.3001, 0.6253], ["O", 0.9929, 0.1728, 0.7976], ["O", 0.1897, 0.6061, 0.7622], ["O", 0.0477, 0.7749, 0.8158], ["Nb", 0.6607, 0.0178, 0.7208], ["O", 0.9138, 0.696, 0.7156], ["O", 0.6103, 0.9856, 0.8496], ["O", 0.7859, 0.7876, 0.3907], ["O", 0.2128, 0.5418, 0.9564], ["O", 0.8845, 0.3773, 0.3634], ["O", 0.2026, 0.2234, 0.7284], ["Nb", 0.9441, 0.1104, 0.6968], ["O", 0.9317, 0.9947, 0.7351], ["O", 0.5532, 0.8839, 0.6274], ["O", 0.683, 0.0662, 0.5023], ["O", 0.1163, 0.4042, 0.865], ["O", 0.57, 0.2413, 0.8025], ["Nb", 0.4802, 0.0027, 0.6424], ["Al", 0.5796, 0.2942, 0.6261], ["Nb", 0.3192, 0.0626, 0.8424], ["O", 0.379, 0.382, 0.9838], ["O", 0.921, 0.9128, 0.8543], ["Nb", 0.4281, 0.3213, 0.6932], ["O", 0.3215, 0.9966, 0.7331], ["O", 0.3558, 0.3204, 0.7725], ["O", 0.6919, 0.2262, 0.8724], ["O", 0.3479, 0.1921, 0.6764], ["Nb", 0.0759, 0.6319, 0.7233], ["O", 0.1309, 0.3564, 0.7905], ["Nb", 0.9553, 0.4878, 0.8725], ["Nb", 0.3386, 0.6167, 0.863], ["O", 0.6845, 0.0071, 0.9669], ["O", 0.519, 0.3751, 0.659], ["Nb", 0.8747, 0.0835, 0.7781], ["O", 0.7095, 0.9987, 0.4343], ["Al", 0.4054, 0.9473, 0.7691], ["O", 0.4183, 0.4972, 0.3835], ["O", 0.8039, 0.5067, 0.967], ["O", 0.4809, 0.6978, 0.8559], ["Nb", 0.4641, 0.2034, 0.7707], ["O", 0.4619, 0.9035, 0.9158], ["O", 0.2252, 0.812, 0.9522], ["O", 0.8786, 0.9253, 0.7909], ["O", 0.6986, 0.2483, 0.3853]]}, "definitions": "The barrier for holes is the channel's valence edge less the insulator's, and that for electrons is the insulator's conduction edge less the channel's. By our own rule, the glass's valence edge passes over one filled level for every 20 anions, which in oxides usually puts it 0.2 to 0.7 eV under the highest, and with nitrogen can put it further. Its conduction edge passes over up to as many empty levels that are spread over fewer than ten atoms.", "run_times": ["r²SCAN and HSE06 on the channel's crystal in our DFT code (8 atoms): 44 s on 16 vCPUs (Intel Xeon).", "melt, quench and vibrations of the glass with PET-MAD, 6 runs (102 atoms): 1,402 to 2,180 s each on 4 vCPUs (AMD EPYC).", "r²SCAN relaxation of the glass in our DFT code, 6 runs (102 atoms): 174 to 1,583 s each on 16 vCPUs (AMD EPYC, Intel Xeon).", "levels of the glass in our DFT code, once with HSE06 and twice with dielectric-dependent PBE0, 6 runs (102 atoms): 289 to 652 s each on 16 vCPUs (AMD EPYC, Intel Xeon).", "melt and quench of the insulator on the channel with PET-MAD, 10 runs (233 atoms): 970 to 1,464 s each on 16 vCPUs (AMD EPYC).", "r²SCAN relaxation of the stack in our DFT code, 10 runs (233 atoms): 379 to 1,025 s each on 16 vCPUs (AMD EPYC, Intel Xeon)."]}